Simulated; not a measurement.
{"formula": "PtAu6Zn", "space_group": "I4/mmm", "property": "Mössbauer parameters", "of": {"nucleus": "197Au"}, "method": {"name": "r²SCAN", "program": "dft", "known_error": "Those of linear gold(I) were 11 to 38% too small, and those of square-planar gold(III) up to 1.9 mm/s off, most of all where the measured one is near zero."}, "notes": ["Spin–orbit coupling is left out, which can move the gradients at and beside Pt and Au. In our tests it moved some heavy elements' by next to nothing, and Bi's in Bi₂Se₃ by over half."], "values": {"sites": {"Au1": {"isomer_shift_mm_per_s": null, "quadrupole_splitting_mm_per_s": 0.22, "Vzz_1e21_V_per_m2": 2.04, "asymmetry": 0, "Vzz_axis": "along c"}, "Au2": {"isomer_shift_mm_per_s": null, "quadrupole_splitting_mm_per_s": -1.12, "Vzz_1e21_V_per_m2": -9.6, "asymmetry": 0.79, "Vzz_axis": "at right angles to c"}}}, "structure": {"cell": {"a": 4.006, "c": 16.774}, "sites": [["Pt", "2a", 0, 0, 0], ["Au", "4e", 0, 0, 0.2447], ["Au", "8g", 0, 0.5, 0.119], ["Zn", "2b", 0, 0, 0.5]], "relaxed_in": "r²SCAN", "starting_structure": "a calculated one from the Alexandria database"}, "ground_state": {"method": "r²SCAN", "program": "dft", "energy_above_hull_meV_per_atom": 66, "magnetic_order": "none"}, "notes_on_the_results": {"notes": ["The parameters are for atoms at rest. Velocities are for the γ ray of 77.3 keV. The splitting has the sign of eQVzz, for the ground level's tabulated quadrupole moment Q of +547 mb (Stone, IAEA, INDC(NDS)-0833, 2021). A site's number counts its element's sites in the structure's order.", "At Au1 the isomer shift comes out as −0.49 mm/s.", "At Au2 the isomer shift comes out as −0.13 mm/s.", "By Löwdin's projections in the DFT code, Au1's d orbitals hold 9.78 electrons, and dxy + dx²−y² − (dxz + dyz)/2 − dz² is −0.01, with z along the axis of Vzz; Au2's d orbitals hold 9.76 electrons, and dxy + dx²−y² − (dxz + dyz)/2 − dz² is +0.01, with z along the axis of Vzz. These counts move charge from anions to cations, so they compare only between sites with like neighbours, and to about 0.03 electron. A positive imbalance makes Vzz more positive, but uneven p orbitals, which aren't counted, often outweigh it.", "The isomer shift is against a source in Pt, from the density at the nucleus by a straight line that is fitted to the measured shifts of 12 sites. It misses those by nearly a fifth of their range, so the shift isn't given as a value."]}, "run_times": {"this_property": ["r²SCAN single point with electric field gradients (8 atoms, 3,087 k-points): 41 s on 4 vCPUs (Intel Xeon).", "r²SCAN single point with electric field gradients on a coarser k-mesh as a check (8 atoms, 1,600 k-points): 44 s on 4 vCPUs (Intel Xeon).", "r²SCAN single point (8 atoms, 675 k-points): 24 s on 4 vCPUs (AMD EPYC).", "Together these used 7.3 vCPU-minutes."]}}